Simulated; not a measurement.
{"formula": "C3H6N7NaO2", "space_group": "C2/c", "property": "orbital make-up of the electronic states", "method": {"name": "r²SCAN+rVV10, with Löwdin's projections of the states", "program": "our DFT code", "known_error": "In our tests on 61 crystals, our DFT code and VASP agreed within 0.05 eV on a centre and 1 point on a share nine times in ten, but another choice of orbitals often changes a share by 10 to 60% of itself, and typically moves a centre by 0.1 eV, or by 0.3 for an early metal's d and 0.7 for a metal's p."}, "notes": ["Our DFT code projects the states on free atoms' orbitals, made orthogonal by Löwdin's method, and our own script averages over energy, so counts and shares are approximate.", "A shell's centre is the mean energy of the middle 80% of its filled states, over all its element's atoms, and its marks are the means around their 10% and 90% points. Its count includes its share of the bonds, so a formally empty shell has one too.", "Energies are from the valence-band top, and states are counted down to −12 eV. A shell may have gaps between its marks, so its centre is a mean and needn't be a level. Weight in a distant band can pull a mark far out, and the centre too.", "The shares of the highest filled and the lowest empty state are means over any states that are degenerate with them. Those within 0.3 eV can differ, since a flatter band nearby can outweigh that state.", "The rest of the states lies in shells that aren't named, such as most elements' outer s, or in no orbital, as between the atoms. Most metals' empty p shells aren't projected on, so their neighbours' counts and shares take in part of that weight.", "The remaining notes are on the crystal's structure and ground state.", "The gap in r²SCAN+rVV10 is typically 20 to 30% too narrow, by our tests."], "caution": "Some of these results are doubtful; see the notes after them.", "values": {"filled_shells": {"C 2p": {"electrons_per_atom": 2.4, "centre_eV": -5.53, "lower_mark_eV": -10.5, "upper_mark_eV": -0.6}, "O 2p": {"electrons_per_atom": 5.1, "centre_eV": -3.06, "lower_mark_eV": -6.8, "upper_mark_eV": -0.9}, "N 2p": {"electrons_per_atom": 3.4, "centre_eV": -3.87, "lower_mark_eV": -10.1, "upper_mark_eV": -0.7}, "H 1s": {"electrons_per_atom": 0.5, "centre_eV": -6.44, "lower_mark_eV": -9.2, "upper_mark_eV": -4.0}}, "shares_within_0.3_eV_of_the_valence_band_top_percent": {"N 2p": 72, "C 2p": 23, "O 2p": 4, "the rest": 1}, "shares_within_0.3_eV_of_the_conduction_band_bottom_percent": {"C 2p": 52, "N 2p": 43, "the rest": 5}, "shares_of_the_highest_filled_state_percent": {"N 2p": 71, "C 2p": 23, "O 2p": 5, "the rest": 1}, "shares_of_the_lowest_empty_state_percent": {"C 2p": 50, "N 2p": 44, "the rest": 6}}, "structure": {"cell": {"a": 12.855, "b": 10.727, "c": 12.511, "beta": 119.43}, "sites": [["Na", "4a", 0, 0, 0], ["Na", "4e", 0, 0.0069, 0.25], ["C", "8f", 0.0028, 0.4866, 0.8769], ["C", "8f", 0.1714, 0.3464, 0.7103], ["C", "8f", 0.2117, 0.4558, 0.2291], ["O", "8f", 0.0827, 0.1407, 0.4215], ["O", "8f", 0.0818, 0.1356, 0.9116], ["N", "8f", 0.0509, 0.4002, 0.4018], ["N", "8f", 0.0837, 0.3962, 0.9149], ["N", "8f", 0.1191, 0.4617, 0.6832], ["N", "8f", 0.1687, 0.4226, 0.4585], ["N", "8f", 0.1877, 0.4572, 0.966], ["N", "8f", 0.1868, 0.0164, 0.2194], ["N", "8f", 0.2129, 0.1429, 0.2315], ["H", "8f", 0.0542, 0.2269, 0.4045], ["H", "8f", 0.0831, 0.227, 0.9147], ["H", "8f", 0.1205, 0.2609, 0.6853], ["H", "8f", 0.1663, 0.1102, 0.9583], ["H", "8f", 0.1696, 0.1457, 0.4609], ["H", "8f", 0.1976, 0.356, 0.2215]], "relaxed_in": "r²SCAN+rVV10", "starting_structure": "a measured one from the Crystallography Open Database"}, "ground_state": {"method": "r²SCAN+rVV10", "program": "our DFT code", "energy_above_hull_meV_per_atom": 222, "magnetic_order": "none"}, "notes_on_the_results": {"notes": ["What a shell has below the lowest energy that is counted, as in the 2s bands of N, O and F, is left out, so its count can be short. That limit may run through a band here, so the marks and centres of C 2p and N 2p may depend on it."]}, "run_times": {"this_property": ["Our DFT code, r²SCAN+rVV10 single point with density of states (76 atoms, 4×4×4 k-mesh, 8×8×8 k-mesh for the density of states): 5.0 min on 16 vCPUs (AMD EPYC)."]}}